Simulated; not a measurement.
{"material": "amorphous SiO₂/largely crystalline HfO₂ with an oxide layer of 75% Ga and 25% Sn", "family": "dipole layers between amorphous silica and largely crystalline hafnia", "design": {"dopant": "Ga", "codopant": "Sn", "share": 25}, "added_cations_1e14_per_cm2": {"Ga": 5.44, "Sn": 1.81}, "method": "Learned potentials made this structure. NEP89 quenched the two films, and PET-MAD relaxed them, and then, with every mass set to 25 u, melted the middle of the stack at 5000 K, held it at 3200 K for 4.5 ps, cooled it to 1400 K in 9 ps and then to 100 K, and relaxed it. r²SCAN at 500 eV (PAW, Γ point, dipole correction) then relaxed it for up to 12 steps, towards 0.12 eV/Å. Atoms tagged 0 stayed where the potentials put them, and those tagged 2 moved as one body. The undoped stacks' and crystalline oxides' values were calculated beforehand in the DFT code, with the same PAW files. A threshold shift is the vacuum step of a blank, which is the same stack with a layer of HfO₂, less this stack's.", "check_against_measurements": "This method missed its check: for six elements, differences between mean shifts were 0.32 V off, where 0.25 was allowed and predicting no change gives 0.44. That supports a large change's direction, and not its size. The other quantities are unchecked. No measured shift was compared for Ga. No measured shift was compared for Sn.", "limits": "There is no silicon channel, gate metal or fixed charge, and the layer was put at the interface by hand. The potentials have no explicit long-range electrostatics. PET-MAD's energies favour large dipoles more than r²SCAN's do, so it probably exaggerates differences between layers. The slab's free faces can set its gap. The melt's height is fixed by an assumed volume for each oxide, which the added thickness mostly repeats.", "note": "This is one small glass. Its step scatters from glass to glass by 0.6 to 1.2 V, depending on the layer, so only the mean of many is a prediction. A state's shares are as the DFT code divides it among the atoms, and another division would give other shares.", "zero_of_the_shifts": "The blank only adds HfO₂ to HfO₂, which should shift nothing, yet its vacuum step lies 0.26 ± 0.05 V from that of the stack with no layer, for an unknown cause. So the zero of these shifts is unsure by about that much, and those from the blank were mostly more negative than the measured ones.", "threshold_shift_of_all_cells_V": {"mean": 0.078, "standard_error": 0.067, "cells": 119, "mean_from_the_stack_with_no_layer": 0.344}, "r2SCAN": {"vacuum_step_hafnia_less_silica_eV": -1.774, "slab_gap_eV": 3.596, "highest_filled_state_shares": {"Si": 0.02, "O": 0.95, "Hf": 0.0, "Ga": 0.02, "Sn": 0.0}, "lowest_empty_state_shares": {"Si": 0.02, "O": 0.57, "Hf": 0.09, "Ga": 0.11, "Sn": 0.22}, "threshold_shift_V": 0.401, "largest_force_left_eV_per_angstrom": 0.11, "dopants": {"Ga": {"effective_coordination_number": 3.78, "oxygen_bond_angstrom": 1.848, "share_of_its_oxygens_on_Si": 0.37, "share_of_its_oxygens_on_Hf": 0.47}, "Sn": {"effective_coordination_number": 4.98, "oxygen_bond_angstrom": 2.018, "share_of_its_oxygens_on_Si": 0.2, "share_of_its_oxygens_on_Hf": 0.6}}, "Si_O_Si_bridges": 42, "oxygens_on_one_Si": 12, "O_O_bonds": 0}, "structure_from_the_learned_potentials": {"cell_angstrom": [10.5, 10.5, 29.0], "elements": "Si Si Si O Si O Si O O O O Si Si Si Si O O Si O Si Si O O Si O Si O O Si O O Si O Si O Si Si O Si Si Si O O O O O O O O Si O O O O Si O O O O O O O O O O O O O O O O O O Hf Hf O O O O O O O O O Hf O O O O O O O O Hf O O O Hf O Hf O O Hf O Hf Hf Hf O O O Hf O O Hf Hf O O Hf O O Hf Hf O O O Hf Hf O O Hf Hf O Hf O O O O Hf Hf O O Hf O O O Ga O O O O O O Ga Sn O Sn Ga O O Ga Ga O Ga O O", "tags": "101111000111011101011101101001101000010001110000010101001001000001010111211112112111222122212111221211221122222222112222112121111211212112121221111111111111111111111", "positions_angstrom": [[3.028, 7.151, 11.322], [4.583, 10.281, 6.318], [5.703, 6.173, 11.302], [0.708, 0.397, 11.3], [9.071, 9.841, 13.724], [8.348, 4.01, 10.281], [7.96, 3.932, 8.704], [3.571, 0.845, 5.56], [2.392, 4.998, 7.822], [5.614, 0.635, 14.192], [6.083, 6.874, 9.895], [7.696, 5.21, 13.499], [2.43, 1.911, 6.077], [8.082, 2.843, 16.505], [4.527, 3.248, 10.659], [2.894, 0.485, 9.922], [4.439, 0.126, 7.921], [1.814, 4.404, 11.868], [9.932, 1.533, 7.576], [9.506, 3.938, 11.399], [9.671, 0.923, 11.402], [4.511, 7.069, 11.962], [4.771, 2.489, 9.099], [1.746, 9.952, 10.475], [5.311, 4.651, 10.85], [3.667, 1.329, 8.723], [3.217, 6.583, 9.816], [2.744, 3.464, 5.649], [8.448, 7.494, 6.875], [0.451, 7.053, 13.838], [6.93, 3.82, 13.69], [3.612, 7.319, 6.605], [2.157, 5.99, 12.066], [7.721, 10.218, 6.137], [0.664, 5.128, 5.956], [2.115, 6.365, 8.654], [6.062, 6.389, 8.344], [9.607, 2.444, 11.996], [2.249, 4.91, 6.197], [8.604, 1.15, 8.43], [9.87, 1.815, 5.973], [2.959, 3.602, 11.016], [0.815, 9.186, 9.369], [8.473, 0.034, 15.035], [9.361, 3.34, 5.635], [0.924, 1.578, 5.508], [7.606, 2.42, 8.245], [9.434, 7.773, 8.153], [8.337, 8.736, 5.834], [10.347, 7.866, 9.45], [4.711, 6.505, 7.483], [5.059, 2.24, 11.797], [7.852, 10.403, 7.749], [8.671, 0.101, 12.339], [9.651, 4.77, 6.379], [9.295, 4.494, 7.951], [0.698, 6.49, 9.353], [6.132, 10.405, 5.791], [3.072, 6.178, 5.549], [9.125, 5.031, 12.596], [4.128, 8.732, 6.019], [7.008, 7.414, 7.569], [8.808, 6.131, 6.044], [6.715, 4.896, 8.333], [2.352, 7.602, 7.615], [9.566, 7.803, 10.849], [8.712, 0.802, 5.393], [2.397, 8.675, 11.35], [2.51, 1.845, 7.704], [9.001, 0.893, 9.941], [8.565, 8.306, 13.578], [0.484, 4.333, 10.92], [8.674, 1.629, 23.533], [3.172, 6.902, 19.478], [8.365, 10.5, 19.462], [1.875, 6.939, 17.916], [6.643, 2.105, 16.214], [8.643, 3.38, 21.579], [3.91, 1.504, 16.597], [2.712, 9.453, 15.044], [0.989, 8.615, 23.607], [7.075, 6.946, 17.93], [4.934, 3.462, 17.911], [2.038, 5.102, 19.761], [4.798, 5.117, 22.063], [8.677, 8.621, 23.543], [8.641, 10.368, 21.587], [9.789, 6.766, 17.977], [5.918, 3.37, 21.767], [3.428, 1.622, 23.545], [8.646, 6.879, 21.578], [4.443, 1.642, 19.83], [0.673, 6.874, 21.778], [5.532, 1.372, 18.054], [7.682, 4.095, 17.5], [9.799, 5.153, 19.904], [3.429, 8.612, 23.533], [7.387, 6.87, 23.16], [4.535, 8.5, 19.994], [10.053, 5.125, 22.064], [9.768, 10.175, 18.077], [6.849, 6.142, 12.45], [7.382, 3.375, 23.159], [3.394, 6.851, 21.585], [5.986, 5.246, 18.34], [2.998, 10.398, 19.517], [10.054, 8.62, 22.076], [3.388, 10.374, 21.588], [3.389, 3.362, 21.58], [3.427, 5.108, 23.539], [10.054, 1.623, 22.072], [0.987, 1.623, 23.602], [0.984, 5.123, 23.597], [7.385, 10.372, 23.167], [8.464, 6.896, 19.49], [1.177, 1.823, 16.05], [0.666, 3.373, 21.781], [2.138, 10.368, 23.177], [6.238, 8.618, 23.591], [0.667, 10.37, 21.793], [8.666, 3.391, 19.374], [3.223, 3.453, 19.414], [6.232, 5.121, 23.589], [8.831, 1.86, 17.54], [8.674, 5.129, 23.53], [0.724, 5.256, 18.172], [0.466, 3.416, 15.026], [4.606, 6.851, 17.966], [7.284, 8.8, 19.63], [2.137, 6.865, 23.17], [0.511, 8.504, 18.182], [9.741, 1.586, 19.954], [4.797, 1.622, 22.069], [9.808, 8.492, 19.936], [6.235, 1.628, 23.592], [7.106, 1.624, 19.364], [7.3, 5.071, 19.781], [4.805, 8.616, 22.067], [0.355, 1.421, 18.015], [5.913, 10.372, 21.783], [1.983, 8.667, 19.714], [2.138, 3.369, 23.168], [5.919, 6.867, 21.768], [4.575, 5.113, 19.886], [1.747, 10.268, 17.71], [2.568, 0.365, 16.094], [4.158, 3.665, 14.676], [1.399, 3.764, 13.316], [6.678, 10.139, 17.276], [0.116, 8.192, 16.125], [0.177, 9.97, 13.781], [0.379, 5.124, 16.013], [1.128, 8.703, 14.631], [5.768, 8.53, 18.307], [8.252, 5.907, 14.842], [5.451, 2.514, 13.707], [6.803, 0.298, 15.502], [9.042, 3.097, 15.235], [4.424, 10.12, 18.152], [9.864, 6.632, 15.408], [9.678, 7.311, 12.541], [10.446, 3.42, 18.259], [3.727, 3.328, 16.364], [1.962, 1.738, 19.33], [2.467, 4.005, 17.493]]}, "structure_after_r2SCAN": {"cell_angstrom": [10.5, 10.5, 29.0], "elements": "Si Si Si O Si O Si O O O O Si Si Si Si O O Si O Si Si O O Si O Si O O Si O O Si O Si O Si Si O Si Si Si O O O O O O O O Si O O O O Si O O O O O O O O O O O O O O O O O O Hf Hf O O O O O O O O O Hf O O O O O O O O Hf O O O Hf O Hf O O Hf O Hf Hf Hf O O O Hf O O Hf Hf O O Hf O O Hf Hf O O O Hf Hf O O Hf Hf O Hf O O O O Hf Hf O O Hf O O O Ga O O O O O O Ga Sn O Sn Ga O O Ga Ga O Ga O O", "tags": "101111000111011101011101101001101000010001110000010101001001000001010111211112112111222122212111221211221122222222112222112121111211212112121221111111111111111111111", "positions_angstrom": [[3.029, 7.112, 11.318], [4.583, 10.281, 6.318], [5.687, 6.123, 11.308], [0.741, 0.404, 11.319], [9.129, 9.595, 13.622], [8.341, 3.964, 10.279], [7.96, 3.932, 8.704], [3.571, 0.845, 5.56], [2.392, 4.998, 7.822], [5.708, 0.355, 13.966], [6.088, 6.84, 9.911], [7.654, 5.06, 13.479], [2.43, 1.911, 6.077], [8.114, 2.452, 16.366], [4.536, 3.204, 10.64], [2.892, 0.457, 9.91], [4.439, 0.126, 7.921], [1.827, 4.328, 11.824], [9.932, 1.533, 7.576], [9.504, 3.866, 11.376], [9.688, 0.874, 11.398], [4.504, 7.023, 11.969], [4.771, 2.489, 9.099], [1.755, 9.926, 10.492], [5.295, 4.609, 10.855], [3.667, 1.329, 8.723], [3.225, 6.575, 9.805], [2.744, 3.464, 5.649], [8.448, 7.494, 6.875], [0.396, 6.728, 13.765], [6.97, 3.623, 13.599], [3.612, 7.319, 6.605], [2.181, 5.909, 12.03], [7.721, 10.218, 6.137], [0.664, 5.128, 5.956], [2.115, 6.365, 8.654], [6.062, 6.389, 8.344], [9.591, 2.391, 12.03], [2.249, 4.91, 6.197], [8.604, 1.15, 8.43], [9.87, 1.815, 5.973], [2.962, 3.53, 10.974], [0.788, 9.162, 9.416], [8.555, -0.228, 14.959], [9.361, 3.34, 5.635], [0.924, 1.578, 5.508], [7.606, 2.42, 8.245], [9.434, 7.773, 8.153], [8.337, 8.736, 5.834], [10.332, 7.832, 9.461], [4.711, 6.505, 7.483], [5.086, 2.138, 11.709], [7.852, 10.403, 7.749], [8.736, -0.021, 12.31], [9.651, 4.77, 6.379], [9.295, 4.494, 7.951], [0.7, 6.466, 9.348], [6.132, 10.405, 5.791], [3.072, 6.178, 5.549], [9.087, 4.985, 12.542], [4.128, 8.732, 6.019], [7.008, 7.414, 7.569], [8.808, 6.131, 6.044], [6.715, 4.896, 8.333], [2.352, 7.602, 7.615], [9.541, 7.688, 10.84], [8.712, 0.802, 5.393], [2.399, 8.635, 11.357], [2.51, 1.845, 7.704], [9.023, 0.898, 9.937], [8.535, 8.1, 13.47], [0.476, 4.275, 10.901], [8.696, 1.212, 23.384], [3.208, 6.491, 19.332], [8.402, 10.11, 19.327], [1.897, 6.53, 17.8], [6.669, 1.736, 16.058], [8.666, 2.963, 21.43], [3.941, 1.104, 16.444], [2.752, 9.064, 14.894], [1.012, 8.198, 23.458], [7.092, 6.539, 17.81], [4.96, 3.045, 17.771], [2.066, 4.685, 19.631], [4.821, 4.7, 21.914], [8.7, 8.205, 23.394], [8.663, 9.952, 21.438], [9.802, 6.37, 17.791], [5.94, 2.954, 21.618], [3.45, 1.205, 23.396], [8.669, 6.463, 21.428], [4.471, 1.229, 19.674], [0.696, 6.457, 21.628], [5.566, 0.96, 17.884], [7.705, 3.684, 17.38], [9.824, 4.76, 19.748], [3.452, 8.196, 23.384], [7.41, 6.454, 23.01], [4.584, 8.085, 19.844], [10.076, 4.709, 21.915], [9.82, 9.786, 17.968], [6.791, 6.027, 12.494], [7.405, 2.958, 23.01], [3.417, 6.434, 21.436], [6.015, 4.828, 18.212], [3.031, 10.009, 19.368], [10.076, 8.204, 21.927], [3.411, 9.957, 21.439], [3.412, 2.945, 21.43], [3.45, 4.692, 23.39], [10.077, 1.206, 21.922], [1.01, 1.207, 23.452], [1.007, 4.706, 23.448], [7.408, 9.956, 23.018], [8.498, 6.49, 19.334], [1.216, 1.468, 15.89], [0.688, 2.956, 21.632], [2.161, 9.952, 23.027], [6.261, 8.202, 23.442], [0.69, 9.954, 21.644], [8.686, 2.98, 19.228], [3.244, 3.042, 19.276], [6.255, 4.705, 23.439], [8.859, 1.45, 17.386], [8.697, 4.713, 23.381], [0.75, 4.85, 18.046], [0.489, 3.08, 14.89], [4.635, 6.44, 17.82], [7.313, 8.42, 19.45], [2.16, 6.448, 23.021], [0.558, 8.119, 18.054], [9.766, 1.194, 19.806], [4.82, 1.206, 21.92], [9.841, 8.063, 19.791], [6.258, 1.211, 23.443], [7.132, 1.214, 19.207], [7.323, 4.667, 19.647], [4.828, 8.2, 21.917], [0.387, 1.032, 17.853], [5.936, 9.955, 21.633], [2.035, 8.277, 19.566], [2.16, 2.952, 23.019], [5.942, 6.45, 21.619], [4.603, 4.701, 19.741], [1.789, 9.884, 17.553], [2.586, -0.015, 15.929], [4.204, 3.336, 14.573], [1.433, 3.619, 13.244], [6.666, 9.736, 17.062], [0.18, 7.874, 16.024], [0.239, 9.641, 13.666], [0.405, 4.762, 15.899], [1.156, 8.333, 14.491], [5.796, 8.124, 18.139], [8.232, 5.681, 14.846], [5.54, 2.258, 13.602], [6.836, -0.068, 15.31], [9.071, 2.771, 15.111], [4.46, 9.71, 18.011], [9.891, 6.305, 15.386], [9.612, 7.028, 12.479], [10.461, 3.018, 18.106], [3.746, 2.934, 16.237], [1.984, 1.343, 19.188], [2.484, 3.603, 17.368]]}, "run_times": ["melt and quench of 2 cells with the learned potential PET-MAD, 64 runs (165 atoms): 4,170 to 7,216 s each on 4 vCPUs (AMD EPYC).", "r²SCAN relaxation, 128 runs (165 atoms): 129 to 1,462 s each on 16 vCPUs (AMD EPYC, Intel Xeon).", "HSE06 single point, 4 runs (165 atoms): 573 to 1,313 s each on 16 vCPUs (AMD EPYC, Intel Xeon)."]}